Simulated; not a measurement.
{"formula": "Ba2Mg(PO4)2", "space_group": "P2_1/c", "property": "orbital make-up of the electronic states", "method": {"name": "r²SCAN, with Löwdin's projections of the states", "program": "our DFT code", "known_error": "In our tests on 61 crystals, our DFT code and VASP agreed within 0.05 eV on a centre and 1 point on a share nine times in ten, but another choice of orbitals often changes a share by 10 to 60% of itself, and typically moves a centre by 0.1 eV, or by 0.3 for an early metal's d and 0.7 for a metal's p."}, "notes": ["Our DFT code projects the states on free atoms' orbitals, made orthogonal by Löwdin's method, and our own script averages over energy, so counts and shares are approximate.", "A shell's centre is the mean energy of the middle 80% of its filled states, over all its element's atoms, and its marks are the means around their 10% and 90% points. Its count includes its share of the bonds, so a formally empty shell has one too.", "What a shell has below the lowest energy that is counted, as in the 2s bands of N, O and F, is left out, so its count can be short.", "Energies are from the valence-band top, and states are counted down to −12 eV, or −17 for Ba 5p. A shell may have gaps between its marks, so its centre is a mean and needn't be a level. Weight in a distant band can pull a mark far out, and the centre too.", "The shares of the highest filled and the lowest empty state are means over any states that are degenerate with them. Those within 0.3 eV can differ, since a flatter band nearby can outweigh that state.", "The empty d shell of Ba is projected on for the shares, and not for the counts.", "The d shell of Ba is wide enough to take in part of the neighbours' states, so its weight in the filled states can be too high.", "These states are calculated without spin–orbit coupling, which would split Ba 5p.", "The remaining notes are on the crystal's structure and ground state.", "The gap in r²SCAN is typically 20 to 30% too narrow, by our tests."], "caution": "Some of these results are doubtful; see the notes after them.", "values": {"filled_shells": {"Ba 5p": {"electrons_per_atom": 5.9, "centre_eV": -10.37, "lower_mark_eV": -10.5, "upper_mark_eV": -9.1}, "P 3p": {"electrons_per_atom": 1.1, "centre_eV": -4.73, "lower_mark_eV": -5.4, "upper_mark_eV": -3.0}, "O 2p": {"electrons_per_atom": 5.2, "centre_eV": -2.47, "lower_mark_eV": -5.7, "upper_mark_eV": -0.4}}, "shares_within_0.3_eV_of_the_valence_band_top_percent": {"O 2p": 97, "Ba 5d": 1, "the rest": 2}, "shares_within_0.3_eV_of_the_conduction_band_bottom_percent": {"Ba 5d": 20, "O 2p": 4, "the rest": 75}, "shares_of_the_highest_filled_state_percent": {"O 2p": 98, "Ba 5d": 1, "the rest": 2}, "shares_of_the_lowest_empty_state_percent": {"Ba 5d": 14, "O 2p": 2, "the rest": 84}}, "structure": {"cell": {"a": 5.317, "b": 8.841, "c": 17.005, "beta": 107.69}, "sites": [["Ba", "4e", 0.0266, 0.1573, 0.2714], ["Ba", "4e", 0.1808, 0.7045, 0.9801], ["Mg", "4e", 0.4075, 0.0138, 0.134], ["P", "4e", 0.1874, 0.087, 0.9222], ["P", "4e", 0.418, 0.1098, 0.6665], ["O", "4e", 0.0997, 0.6369, 0.623], ["O", "4e", 0.2324, 0.0824, 0.0148], ["O", "4e", 0.24, 0.0264, 0.5899], ["O", "4e", 0.2349, 0.5674, 0.3862], ["O", "4e", 0.2921, 0.6103, 0.8341], ["O", "4e", 0.3134, 0.2262, 0.1666], ["O", "4e", 0.3825, 0.1967, 0.9007], ["O", "4e", 0.3971, 0.0295, 0.7451]], "relaxed_in": "r²SCAN", "starting_structure": "a measured one from the Crystallography Open Database"}, "ground_state": {"method": "r²SCAN", "program": "our DFT code", "energy_above_hull_meV_per_atom": 4, "magnetic_order": "none"}, "notes_on_the_results": {"notes": ["The highest energy at which Ba 5p holds most of the states is −10.12 eV, and the next band begins 2.40 eV above that.", "The rest of the states lies in shells that aren't named, such as most elements' outer s, or in no orbital, as between the atoms. At the conduction-band bottom it is so large that the named shells are a poor description. Most metals' empty p shells aren't projected on, so their neighbours' counts and shares take in part of that weight."]}, "run_times": {"this_property": ["Our DFT code, r²SCAN single point with density of states, 2 runs (52 atoms, 45 k-points, 308-point k-mesh for the density of states): 2.6 to 2.9 min each on 16 vCPUs (AMD EPYC).", "Of these, the runs added for the analysis of the shells (methods run: r²SCAN) used 47 vCPU-minutes.", "Of these, the runs added for the analysis of the band edges (methods run: r²SCAN) used 41 vCPU-minutes.", "A calculation may also rest on runs that weren't added for it."]}}